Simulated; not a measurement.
{"formula": "CaScF5", "space_group": "C2/c", "property": "spin–orbit splittings at the band edges", "method": {"name": "r²SCAN with spin–orbit coupling", "program": "dft", "known_error": "In our tests on 11 semiconductors with no atom heavier than tellurium, r²SCAN's split-off energies were typically 5% under the measured ones (in Carrier and Wei, arXiv:cond-mat/0403409), while its gaps are usually too narrow, and its spin splittings have had only one test against measurement (Sakano et al., arXiv:1205.3005)."}, "notes": ["The bands, and so the gap, were made self-consistent with spin–orbit coupling, with no atom moved.", "The crystal has an inversion, which with time reversal keeps every level twofold, so no band's spins are split.", "Coordinates of k are in the reciprocal axes of the conventional cell.", "The remaining notes are on the crystal's structure and ground state.", "The gap of a halide in r²SCAN is typically 25 to 35% too narrow, by our tests."], "values": {"r²SCAN_gap_without_the_coupling_eV": 7.22, "r²SCAN_gap_with_the_coupling_eV": 7.22, "valence_top_at": "Γ", "conduction_bottom_at": "zone-boundary point k = (0.5, 0.5, 0)", "valence_spin_splitting_meV": 0, "valence_spin_splitting_coefficient_α_eV_Å": 0, "conduction_spin_splitting_meV": 0, "conduction_spin_splitting_coefficient_α_eV_Å": 0}, "structure": {"cell": {"a": 9.204, "b": 6.637, "c": 7.815, "beta": 115.09}, "sites": [["Ca", "4e", 0, 0.4581, 0.25], ["Sc", "4a", 0, 0, 0], ["F", "4e", 0, 0.0909, 0.25], ["F", "8f", 0.0122, 0.3008, 0.9672], ["F", "8f", 0.236, 0.0239, 0.6225]], "relaxed_in": "r²SCAN", "starting_structure": "a calculated one from the Alexandria database"}, "ground_state": {"method": "r²SCAN", "program": "dft", "energy_above_hull_meV_per_atom": 35, "magnetic_order": "none"}, "notes_on_the_results": {"notes": ["Without the coupling, neither edge is a threefold level that lies clear of the other bands, so no split-off energy is given."]}, "run_times": {"this_property": ["r²SCAN+SOC single point with band energies (14 atoms, 48 k-points, with a search for the band edges over many further k-points): 14 s on 16 vCPUs (AMD EPYC)."]}}